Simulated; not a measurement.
{"formula": "PbTi4S8", "space_group": "R-3m", "property": "band gap", "method": {"name": "HSE06, without phonons or spin–orbit coupling", "program": "dft", "known_error": "In our tests HSE06 and r²SCAN disagreed on which magnets are half-metals, as on Co₂MnSi and Co₂FeSi, and we have no test of one spin's gap against measurement."}, "notes": ["HSE06 exaggerates a metal's splitting of the spins, and can make a half-metal of one that really has no such gap, or no moments.", "The calculation keeps the crystal's symmetry, so it could miss a gap that needs orbitals or charges to order, or atoms to pair.", "The remaining notes are on the crystal's structure and ground state.", "Without a U, r²SCAN can turn an insulating sulfide or selenide with moments into a metal, as r²SCAN did GaV₄S₈ in our tests, though most such metals had no gap in HSE06 either.", "r²SCAN can give a metal moments that are too large, or that the real one lacks, and can choose the wrong order."], "caution": "Some of these results are doubtful; see the notes after them.", "values": {"band_gap_eV": 0.0}, "structure": {"cell": {"a": 6.88, "c": 21.235}, "sites": [["Pb", "3a", 0, 0, 0], ["Ti", "3b", 0, 0, 0.5], ["Ti", "9d", 0.5, 0, 0.5], ["S", "6c", 0, 0, 0.2328], ["S", "18h", 0.1657, 0.8343, 0.5675]], "relaxed_in": "r²SCAN", "starting_structure": "a calculated one from the Alexandria database"}, "ground_state": {"method": "r²SCAN", "program": "dft", "energy_above_hull_meV_per_atom": 9, "band_gap_eV": 0.0, "band_gap_with_spin_orbit_eV": 0.0, "magnetic_order": "ferromagnetic", "kind_of_order_is_decided_in_this_method": false}, "notes_on_the_results": {"notes": ["It is a half-metal in HSE06: the minority spin has a gap of 1.41 eV, with the Fermi level about 1.0 eV above the gap's lower edge.", "In r²SCAN it isn't a half-metal.", "HSE06's run for the gap ends with other moments than the ground state's: the net moment per formula unit goes from 0.92 to 2.00 μB and the moment on one Ti goes from 0.12 to 0.42 μB.", "The remaining notes are on the crystal's structure and ground state.", "The crystal lies 9 meV per atom above another structure of this formula, one built by analogy with a form of FeTi₄S₈, in space group C2/m.", "The magnetic order is undecided, since the lowest states are too close to rank with confidence."]}, "run_times": {"this_property": ["HSE06 single point with band energies (13 atoms, 4×4×4 k-mesh, bands at 5 k-points, spin-polarised): 89 s on 16 vCPUs (Intel Xeon).", "HSE06 single point with band energies (13 atoms, 4×4×4 k-mesh, bands at 5 k-points, spin-polarised): 84 s on 32 vCPUs (Intel Xeon).", "PBEsol+U single point, 5 runs (13 atoms, 16 k-points, spin-polarised): 9 to 31 s each on 4 vCPUs (Intel Xeon), summing to 79 s.", "PBEsol+U search for the lowest filling of the orbitals (13 atoms, 16 k-points, spin-polarised, light settings): 95 s on 4 vCPUs (Intel Xeon).", "PBEsol+U single point (13 atoms, 16 k-points, spin-polarised): 34 s on 4 vCPUs (Intel Xeon).", "Together these used 82 vCPU-minutes."]}}